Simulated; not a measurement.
{"formula": "MnTa3S8", "space_group": "P6_3mc", "property": "band gap", "method": {"name": "HSE06, without phonons or spin–orbit coupling", "program": "dft", "known_error": "In our tests HSE06 left no gap in two magnets that are measured to have one of about 1 eV or more."}, "notes": ["The calculation keeps the crystal's symmetry, so it could miss a gap that needs orbitals or charges to order, or atoms to pair.", "The remaining notes are on the crystal's structure and ground state.", "Without a U, r²SCAN can turn an insulating sulfide or selenide with moments into a metal, as r²SCAN did GaV₄S₈ in our tests, though most such metals had no gap in HSE06 either.", "r²SCAN can give a metal moments that are too large, or that the real one lacks, and can choose the wrong order."], "structure": {"cell": {"a": 6.937, "c": 11.701}, "sites": [["Mn", "2b", "1/3", "2/3", 0], ["Ta", "6c", 0.1664, 0.8336, 0.2534], ["S", "2a", 0, 0, 0.128], ["S", "2b", "1/3", "2/3", 0.3781], ["S", "6c", 0.1655, 0.8345, 0.8702], ["S", "6c", 0.4966, 0.5034, 0.1286]], "relaxed_in": "r²SCAN", "starting_structure": "a calculated one from the Alexandria database"}, "values": {"band_gap_eV": 0.0}, "ground_state": {"method": "r²SCAN", "program": "dft", "energy_above_hull_meV_per_atom": 27, "band_gap_eV": 0.0, "band_gap_with_spin_orbit_eV": 0.0, "magnetic_order": "ferromagnetic"}, "notes_on_the_results": {"notes": ["It isn't counted as a half-metal in HSE06: the majority spin has a gap of 0.27 eV, but the Fermi level lies at or beyond its upper edge."]}, "run_times": {"this_property": ["HSE06 single point with band energies, 2 runs (24 atoms, 48 k-points, bands at 7 k-points, spin-polarised): 1.8 to 2.9 min each on 32 vCPUs (AMD EPYC).", "PBEsol+U single point, 6 runs (24 atoms, 18 k-points, spin-polarised): 22 to 33 s each on 4 vCPUs, summing to 2.9 min.", "PBEsol+U search for the lowest filling of the orbitals (24 atoms, 18 k-points, spin-polarised, light settings): 2.6 min on 4 vCPUs (AMD EPYC).", "Together these used 2.8 vCPU-hours."]}}